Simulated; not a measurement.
{"formula": "RhGa", "space_group": "Pm-3m", "property": "relaxed structure and ground state", "method": {"name": "RPBE", "program": "dft", "in_general": "The crystal is relaxed with density functional theory in a plane-wave PAW code, using RPBE, a GGA functional, with spin. DFT starts from a learned potential's guess (PET-MAD or PET-OMat) where that lies near the starting structure, and from the starting structure too where the guess goes far. A few collinear magnetic orders are tried wherever a moment survives, and the relaxation keeps the starting symmetry unless such an order lowers it. All this is at 0 K, for perfectly ordered crystals, without zero-point energy, spin–orbit coupling, a Hubbard U or long-range dispersion forces."}, "values": {"volume_Å3_per_atom": 14.3, "density_g_per_cm3": 10.02, "formation_energy_eV_per_atom": -0.65, "band_gap_eV": 0.0, "magnetic_order": "none"}, "structure": {"cell": {"a": 3.058}, "sites": [["Rh", "1a", 0, 0, 0], ["Ga", "1b", 0.5, 0.5, 0.5]], "relaxed_in": "RPBE", "starting_structure": "a measured one from the Crystallography Open Database", "before_relaxation": {"space_group": "Pm-3m", "cell": {"a": 3.003}, "sites": [["Rh", "1a", 0, 0, 0], ["Ga", "1b", 0.5, 0.5, 0.5]]}}, "measured": ["Measured at an unlisted temperature: a = 3.003 Å (Schulz et al., Journal of Phase Equilibria, 1991; COD 1540930). The relaxed volume is 5.6% larger."], "notes_on_the_results": {"notes": ["Relaxed RhGa: space group Pm-3m, 2 atoms in the primitive cell, 14.30 Å³ per atom, 10.02 g/cm³", "Neighbours: Rh has 8 Ga at 2.65 Å and 6 Rh at 3.06 Å. Ga has 8 Rh at 2.65 Å and 6 Ga at 3.06 Å.", "Formation energy: −0.650 eV per atom, from fcc Rh (space group Fm-3m) and α-Ga (space group Cmce).", "Magnetism: no moments. No lower state came from starting with parallel spins.", "Band gap (RPBE): none, so it is a metal. The density of states at the Fermi level, averaged over about 0.1 eV, is 0.35 per eV per atom."]}, "run_times": {"this_calculation": ["RPBE single point, 4 runs (2 atoms): from 3 s (2,048 k-points, light settings) to 5 s (2,048 k-points, spin-polarised, light settings) on 4 vCPUs, summing to 16 s.", "RPBE relaxation, 2 runs (2 atoms, 5 steps): 7 s (3,456 k-points) and 8 s (6,750 k-points) on 4 vCPUs (AMD EPYC).", "RPBE single point with band energies (2 atoms, 1,458 k-points, bands at 248 k-points): 5 s on 4 vCPUs (Intel Xeon).", "Together these used 2.4 vCPU-minutes."]}}